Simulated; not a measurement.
{"series": "added HF, on 4H-SiC(000-1), with one H on each top C atom", "what_changes": "the coverage", "about": "These values are gathered from the members' own records, and the series may have further members that aren't given here. A pair of members is compared in the methods that have both. The methods disagree on it if two put it in opposite orders, each by more than any stated margin, and it's otherwise too close to tell if one is within that margin. Signs are counted likewise. A percentage is null where the mean size is within the margin. Agreement between methods doesn't show that they're right.", "quantities": [{"quantity": "the mean energy of HF(g) → HF(surface, split or whole), in eV", "methods_and_checks": ["r²SCAN+rVV10, on the lowest structures that a search on learned potentials and DFT's relaxations found. A mean or a change counts from the starting surface. RPBE, rev-vdW-DF2 and HSE06 are single points on the r²SCAN+rVV10 structures and lattice, and of those only rev-vdW-DF2 has dispersion. The cell keeps the untreated lattice, so a modified layer can be strained. Energies have no zero-point, thermal or spin–orbit terms, and none is a barrier. Against measurements, r²SCAN+rVV10 overbound atoms on metals by a mean 12% of their bonds (28% for halogens), where RPBE erred by 5%, and its shifts of levels were off by 38%. Both missed our marks. No binding energy was checked on a semiconductor."], "members": [{"member": "1.0 per nm², or 1/12 for each (1×1) cell of the unreconstructed face", "note": "Back bonds broken in the cell: 1. Added atoms that lie beneath a neighbour: 0. Still whole: 0 of the 1 HF.", "r²SCAN+rVV10": -0.95, "RPBE": -0.54, "rev-vdW-DF2": -0.82, "HSE06": -0.67}, {"member": "2.0 per nm², or 1/6 for each (1×1) cell of the unreconstructed face", "note": "Back bonds broken in the cell: 2. Added atoms that lie beneath a neighbour: 0. Atoms other than H, N, O, S and halogens that lie over 1.2 Å from the starting places that they best match: 2 Si (up to 1.3 Å). Still whole: 0 of the 2 HF.", "r²SCAN+rVV10": -0.93, "RPBE": -0.53, "rev-vdW-DF2": -0.79, "HSE06": -0.65}, {"member": "3.1 per nm², or 1/4 for each (1×1) cell of the unreconstructed face", "note": "Back bonds broken in the cell: 3. Added atoms that lie beneath a neighbour: 0. Atoms other than H, N, O, S and halogens that lie over 1.2 Å from the starting places that they best match: 1 Si (up to 3.3 Å; 1 lifted by over 1.5 Å, and at most 2.6). Still whole: 0 of the 3 HF.", "r²SCAN+rVV10": -1.34, "RPBE": -0.86, "rev-vdW-DF2": -1.17, "HSE06": -1.09}, {"member": "4.1 per nm², or 1/3 for each (1×1) cell of the unreconstructed face", "note": "Back bonds broken in the cell: 4. Added atoms that lie beneath a neighbour: 0. Atoms other than H, N, O, S and halogens that lie over 1.2 Å from the starting places that they best match: 2 Si (up to 3.4 Å; 1 lifted by over 1.5 Å, and at most 2.6). Still whole: 0 of the 4 HF.", "r²SCAN+rVV10": -1.24, "RPBE": -0.78, "rev-vdW-DF2": -1.08, "HSE06": -0.98}, {"member": "6.1 per nm², or 1/2 for each (1×1) cell of the unreconstructed face", "note": "Back bonds broken in the cell: 6. Added atoms that lie beneath a neighbour: 0. Atoms other than H, N, O, S and halogens that lie over 1.2 Å from the starting places that they best match: 2 Si (up to 3.7 Å; 2 lifted by over 1.5 Å, and at most 3.1). Still whole: 0 of the 6 HF.", "r²SCAN+rVV10": -1.31, "RPBE": -0.84, "rev-vdW-DF2": -1.14, "HSE06": -1.05}], "agreement": {"margin": 0.03, "all methods": {"on_each_member's_sign": {"agree": 5, "disagree": 0}, "on_each_pair's_order": {"agree": 8, "disagree": 0, "too_close_to_tell": 2}}, "RPBE against r²SCAN+rVV10": {"on_each_member's_sign": {"agree": 5, "disagree": 0}, "on_each_pair's_order": {"agree": 8, "disagree": 0, "too_close_to_tell": 2}, "mean_difference": 0.444, "mean_absolute_difference_as_percent_of_the_mean_size": 38.5, "mean_absolute_difference_in_changes_between_members_as_percent_of_their_mean_size": 18.6}, "rev-vdW-DF2 against r²SCAN+rVV10": {"on_each_member's_sign": {"agree": 5, "disagree": 0}, "on_each_pair's_order": {"agree": 8, "disagree": 0, "too_close_to_tell": 2}, "mean_difference": 0.154, "mean_absolute_difference_as_percent_of_the_mean_size": 13.3, "mean_absolute_difference_in_changes_between_members_as_percent_of_their_mean_size": 9.3}, "HSE06 against r²SCAN+rVV10": {"on_each_member's_sign": {"agree": 5, "disagree": 0}, "on_each_pair's_order": {"agree": 8, "disagree": 0, "too_close_to_tell": 2}, "mean_difference": 0.266, "mean_absolute_difference_as_percent_of_the_mean_size": 23.1, "mean_absolute_difference_in_changes_between_members_as_percent_of_their_mean_size": 6.8}}}, {"quantity": "the rise of the vacuum level over the slab's inside, in eV", "methods_and_checks": ["r²SCAN+rVV10, on the lowest structures that a search on learned potentials and DFT's relaxations found. A mean or a change counts from the starting surface. RPBE, rev-vdW-DF2 and HSE06 are single points on the r²SCAN+rVV10 structures and lattice, and of those only rev-vdW-DF2 has dispersion. The cell keeps the untreated lattice, so a modified layer can be strained. Energies have no zero-point, thermal or spin–orbit terms, and none is a barrier. Against measurements, r²SCAN+rVV10 overbound atoms on metals by a mean 12% of their bonds (28% for halogens), where RPBE erred by 5%, and its shifts of levels were off by 38%. Both missed our marks. No binding energy was checked on a semiconductor. A rebuilt layer's shift of levels depends on the structure that its search ended in, which all the methods share. In 76 such layers a second search moved it by a mean 22% (0.24 eV) in r²SCAN+rVV10, and by up to 2 eV, with a change of sign. It moved 78 plain overlayers' shifts by a mean 4%, and seven of those by 0.05 to 0.5 eV."], "members": [{"member": "1.0 per nm², or 1/12 for each (1×1) cell of the unreconstructed face", "r²SCAN+rVV10": 0.52, "RPBE": 0.51, "rev-vdW-DF2": 0.51, "HSE06": 0.54}, {"member": "2.0 per nm², or 1/6 for each (1×1) cell of the unreconstructed face", "r²SCAN+rVV10": 1.02, "RPBE": 0.98, "rev-vdW-DF2": 0.98, "HSE06": 1.04}, {"member": "3.1 per nm², or 1/4 for each (1×1) cell of the unreconstructed face", "r²SCAN+rVV10": 0.85, "RPBE": 0.83, "rev-vdW-DF2": 0.82, "HSE06": 0.88}, {"member": "4.1 per nm², or 1/3 for each (1×1) cell of the unreconstructed face", "r²SCAN+rVV10": 1.28, "RPBE": 1.25, "rev-vdW-DF2": 1.24, "HSE06": 1.33}, {"member": "6.1 per nm², or 1/2 for each (1×1) cell of the unreconstructed face", "r²SCAN+rVV10": 1.47, "RPBE": 1.43, "rev-vdW-DF2": 1.42, "HSE06": 1.53}], "agreement": {"margin": 0.03, "all methods": {"on_each_member's_sign": {"agree": 5, "disagree": 0}, "on_each_pair's_order": {"agree": 10, "disagree": 0}}, "RPBE against r²SCAN+rVV10": {"on_each_member's_sign": {"agree": 5, "disagree": 0}, "on_each_pair's_order": {"agree": 10, "disagree": 0}, "mean_difference": -0.028, "mean_absolute_difference_as_percent_of_the_mean_size": 2.7, "mean_absolute_difference_in_changes_between_members_as_percent_of_their_mean_size": 3.4}, "rev-vdW-DF2 against r²SCAN+rVV10": {"on_each_member's_sign": {"agree": 5, "disagree": 0}, "on_each_pair's_order": {"agree": 10, "disagree": 0}, "mean_difference": -0.034, "mean_absolute_difference_as_percent_of_the_mean_size": 3.3, "mean_absolute_difference_in_changes_between_members_as_percent_of_their_mean_size": 3.9}, "HSE06 against r²SCAN+rVV10": {"on_each_member's_sign": {"agree": 5, "disagree": 0}, "on_each_pair's_order": {"agree": 10, "disagree": 0}, "mean_difference": 0.036, "mean_absolute_difference_as_percent_of_the_mean_size": 3.5, "mean_absolute_difference_in_changes_between_members_as_percent_of_their_mean_size": 4.7}}}, {"quantity": "the energy to take off SiF(g), in eV", "methods_and_checks": ["r²SCAN+rVV10. Each value is one local removal from the lowest structure that a search found, with ligands from within 5 Å. What stays behind was only relaxed, so a value is an upper bound, and can jump by several eV between members with the atom that was within reach and how well its hole heals. All the methods share those structures, so their agreement doesn't make such a jump a trend in etching. None has been checked against a measurement. RPBE, rev-vdW-DF2 and HSE06 are single points on the r²SCAN+rVV10 structures and lattice, and of those only rev-vdW-DF2 has dispersion. The cell keeps the untreated lattice, so a modified layer can be strained. Energies have no zero-point, thermal or spin–orbit terms, and none is a barrier."], "members": [{"member": "1.0 per nm², or 1/12 for each (1×1) cell of the unreconstructed face", "note": "Bonds cut: 3 C–Si. It had 1 of its 1 ligand already. With the rest in its lowest known form it would be 8.96 eV in r²SCAN+rVV10.", "r²SCAN+rVV10": 9.1, "RPBE": 8.19, "rev-vdW-DF2": 8.93, "HSE06": 9.06}, {"member": "2.0 per nm², or 1/6 for each (1×1) cell of the unreconstructed face", "note": "Bonds cut: 3 C–Si. It had 1 of its 1 ligand already.", "r²SCAN+rVV10": 8.92, "RPBE": 8.02, "rev-vdW-DF2": 8.76, "HSE06": 8.86}], "agreement": {"margin": 0.03, "all methods": {"on_each_member's_sign": {"agree": 2, "disagree": 0}, "on_each_pair's_order": {"agree": 1, "disagree": 0}}, "RPBE against r²SCAN+rVV10": {"on_each_member's_sign": {"agree": 2, "disagree": 0}, "on_each_pair's_order": {"agree": 1, "disagree": 0}, "mean_difference": -0.905, "mean_absolute_difference_as_percent_of_the_mean_size": 10.0, "mean_absolute_difference_in_changes_between_members_as_percent_of_their_mean_size": 5.6}, "rev-vdW-DF2 against r²SCAN+rVV10": {"on_each_member's_sign": {"agree": 2, "disagree": 0}, "on_each_pair's_order": {"agree": 1, "disagree": 0}, "mean_difference": -0.165, "mean_absolute_difference_as_percent_of_the_mean_size": 1.8, "mean_absolute_difference_in_changes_between_members_as_percent_of_their_mean_size": 5.6}, "HSE06 against r²SCAN+rVV10": {"on_each_member's_sign": {"agree": 2, "disagree": 0}, "on_each_pair's_order": {"agree": 1, "disagree": 0}, "mean_difference": -0.05, "mean_absolute_difference_as_percent_of_the_mean_size": 0.6, "mean_absolute_difference_in_changes_between_members_as_percent_of_their_mean_size": 11.1}}}, {"quantity": "the mean energy of HF(g) → HF(surface, split or whole), with the RPA, in eV", "methods_and_checks": ["r²SCAN+rVV10, as for the other mean energy. The RPA is exact exchange and the random-phase approximation's correlation on PBEsol's orbitals, in the DFT code, as single points without spin on the r²SCAN+rVV10 structures, and rSE adds renormalised single excitations. The slabs have one shifted k-point, or 2×2 where that needed a large correction, and 10 Å or more of vacuum, and the response a cutoff of 200 eV, with the DFT code's own corrections for the mesh and that cutoff. A 2×2 mesh moved three such energies by at most 2%, and six with large corrections by 1 to 22% (about 0.02 eV at most). 400 eV moved three on Si(100) by about 1%. These values haven't been checked against measurements."], "members": [{"member": "1.0 per nm², or 1/12 for each (1×1) cell of the unreconstructed face", "r²SCAN+rVV10": -0.95, "RPA": -0.72, "RPA+rSE": -0.93}, {"member": "2.0 per nm², or 1/6 for each (1×1) cell of the unreconstructed face", "r²SCAN+rVV10": -0.93, "RPA": -0.7, "RPA+rSE": -0.9}, {"member": "3.1 per nm², or 1/4 for each (1×1) cell of the unreconstructed face", "r²SCAN+rVV10": -1.34, "RPA": -1.17, "RPA+rSE": -1.34}, {"member": "4.1 per nm², or 1/3 for each (1×1) cell of the unreconstructed face", "r²SCAN+rVV10": -1.24, "RPA": -1.05, "RPA+rSE": -1.23}, {"member": "6.1 per nm², or 1/2 for each (1×1) cell of the unreconstructed face", "r²SCAN+rVV10": -1.31, "RPA": -1.14, "RPA+rSE": -1.31}], "agreement": {"margin": 0.03, "all methods": {"on_each_member's_sign": {"agree": 5, "disagree": 0}, "on_each_pair's_order": {"agree": 8, "disagree": 0, "too_close_to_tell": 2}}, "RPA against r²SCAN+rVV10": {"on_each_member's_sign": {"agree": 5, "disagree": 0}, "on_each_pair's_order": {"agree": 8, "disagree": 0, "too_close_to_tell": 2}, "mean_difference": 0.198, "mean_absolute_difference_as_percent_of_the_mean_size": 17.2, "mean_absolute_difference_in_changes_between_members_as_percent_of_their_mean_size": 15.3}, "RPA+rSE against r²SCAN+rVV10": {"on_each_member's_sign": {"agree": 5, "disagree": 0}, "on_each_pair's_order": {"agree": 8, "disagree": 0, "too_close_to_tell": 2}, "mean_difference": 0.012, "mean_absolute_difference_as_percent_of_the_mean_size": 1.0, "mean_absolute_difference_in_changes_between_members_as_percent_of_their_mean_size": 6.8}}}, {"quantity": "the energy to take off SiF₃(g), in eV", "methods_and_checks": ["r²SCAN+rVV10. Each value is one local removal from the lowest structure that a search found, with ligands from within 5 Å. What stays behind was only relaxed, so a value is an upper bound, and can jump by several eV between members with the atom that was within reach and how well its hole heals. All the methods share those structures, so their agreement doesn't make such a jump a trend in etching. None has been checked against a measurement. RPBE, rev-vdW-DF2 and HSE06 are single points on the r²SCAN+rVV10 structures and lattice, and of those only rev-vdW-DF2 has dispersion. The cell keeps the untreated lattice, so a modified layer can be strained. Energies have no zero-point, thermal or spin–orbit terms, and none is a barrier."], "members": [{"member": "3.1 per nm², or 1/4 for each (1×1) cell of the unreconstructed face", "note": "Bonds cut: 1 C–Si. It had 3 of its 3 ligands already.", "r²SCAN+rVV10": 4.13, "RPBE": 3.24, "rev-vdW-DF2": 4.03, "HSE06": 3.88}, {"member": "4.1 per nm², or 1/3 for each (1×1) cell of the unreconstructed face", "note": "Bonds cut: 1 C–Si. It had 3 of its 3 ligands already.", "r²SCAN+rVV10": 4.09, "RPBE": 3.16, "rev-vdW-DF2": 3.99, "HSE06": 3.82}, {"member": "6.1 per nm², or 1/2 for each (1×1) cell of the unreconstructed face", "note": "Bonds cut: 1 C–Si. It had 3 of its 3 ligands already.", "r²SCAN+rVV10": 3.78, "RPBE": 2.92, "rev-vdW-DF2": 3.68, "HSE06": 3.52}], "agreement": {"margin": 0.03, "all methods": {"on_each_member's_sign": {"agree": 3, "disagree": 0}, "on_each_pair's_order": {"agree": 3, "disagree": 0}}, "RPBE against r²SCAN+rVV10": {"on_each_member's_sign": {"agree": 3, "disagree": 0}, "on_each_pair's_order": {"agree": 3, "disagree": 0}, "mean_difference": -0.893, "mean_absolute_difference_as_percent_of_the_mean_size": 22.3, "mean_absolute_difference_in_changes_between_members_as_percent_of_their_mean_size": 20.0}, "rev-vdW-DF2 against r²SCAN+rVV10": {"on_each_member's_sign": {"agree": 3, "disagree": 0}, "on_each_pair's_order": {"agree": 3, "disagree": 0}, "mean_difference": -0.1, "mean_absolute_difference_as_percent_of_the_mean_size": 2.5, "mean_absolute_difference_in_changes_between_members_as_percent_of_their_mean_size": 0.0}, "HSE06 against r²SCAN+rVV10": {"on_each_member's_sign": {"agree": 3, "disagree": 0}, "on_each_pair's_order": {"agree": 3, "disagree": 0}, "mean_difference": -0.26, "mean_absolute_difference_as_percent_of_the_mean_size": 6.5, "mean_absolute_difference_in_changes_between_members_as_percent_of_their_mean_size": 5.7}}}]}